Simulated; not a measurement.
{"formula": "BiInAl2Se6", "space_group": "C2/c", "property": "orbital make-up of the electronic states", "method": {"name": "r²SCAN+rVV10, with Löwdin's projections of the states", "program": "our DFT code", "known_error": "In our tests on 61 crystals, our DFT code and VASP agreed within 0.05 eV on a centre and 1 point on a share nine times in ten, but another choice of orbitals often changes a share by 10 to 60% of itself, and typically moves a centre by 0.1 eV, or by 0.3 for an early metal's d and 0.7 for a metal's p."}, "notes": ["Our DFT code projects the states on free atoms' orbitals, made orthogonal by Löwdin's method, and our own script averages over energy, so counts and shares are approximate.", "A shell's centre is the mean energy of the middle 80% of its filled states, over all its element's atoms, and its marks are the means around their 10% and 90% points. Its count includes its share of the bonds, so a formally empty shell has one too.", "Energies are from the valence-band top, and states are counted down to −17 eV. A shell may have gaps between its marks, so its centre is a mean and needn't be a level. Weight in a distant band can pull a mark far out, and the centre too.", "The shares of the highest filled and the lowest empty state are means over any states that are degenerate with them. Those within 0.3 eV can differ, since a flatter band nearby can outweigh that state.", "The rest of the states lies in shells that aren't named, such as most elements' outer s, or in no orbital, as between the atoms.", "These states are calculated without spin–orbit coupling, which would split Bi 6p, In 5p and Se 4p."], "caution": "The crystal's structure or ground state is in some doubt; see the notes after the results.", "values": {"filled_shells": {"Bi 6s": {"electrons_per_atom": 2.0, "centre_eV": -10.15, "lower_mark_eV": -13.6, "upper_mark_eV": -3.1}, "Bi 6p": {"electrons_per_atom": 2.3, "centre_eV": null, "lower_mark_eV": null, "upper_mark_eV": -1.9}, "In 5s": {"electrons_per_atom": 1.0, "centre_eV": -6.14, "lower_mark_eV": -11.8, "upper_mark_eV": -3.3}, "In 5p": {"electrons_per_atom": 1.6, "centre_eV": null, "lower_mark_eV": null, "upper_mark_eV": -2.0}, "Al 3p": {"electrons_per_atom": 1.6, "centre_eV": null, "lower_mark_eV": null, "upper_mark_eV": -1.9}, "Se 4p": {"electrons_per_atom": 4.6, "centre_eV": -2.47, "lower_mark_eV": -5.2, "upper_mark_eV": -0.7}}, "shares_within_0.3_eV_of_the_valence_band_top_percent": {"Se 4p": 87, "Bi 6s": 8, "Al 3p": 1, "Bi 6p": 1, "the rest": 3}, "shares_within_0.3_eV_of_the_conduction_band_bottom_percent": {"In 5s": 34, "Se 4p": 34, "Al 3p": 13, "Bi 6p": 4, "the rest": 14}, "shares_of_the_highest_filled_state_percent": {"Se 4p": 86, "Bi 6s": 11, "Bi 6p": 1, "the rest": 2}, "shares_of_the_lowest_empty_state_percent": {"In 5s": 34, "Se 4p": 34, "Al 3p": 14, "Bi 6p": 5, "the rest": 12}}, "structure": {"cell": {"a": 12.865, "b": 12.206, "c": 6.841, "beta": 101.76}, "sites": [["Bi", "4e", 0, 0.1012, 0.25], ["In", "4e", 0, 0.7186, 0.25], ["Al", "8f", 0.1868, 0.4138, 0.2966], ["Se", "8f", 0.1224, 0.0978, 0.655], ["Se", "8f", 0.1321, 0.2537, 0.1039], ["Se", "8f", 0.1387, 0.4205, 0.6169]], "relaxed_in": "r²SCAN+rVV10", "starting_structure": "a calculated one from the Alexandria database"}, "ground_state": {"method": "r²SCAN+rVV10", "program": "our DFT code", "energy_above_hull_meV_per_atom": 56, "magnetic_order": "none"}, "notes_on_the_results": {"notes": ["Part of Bi 6p lies far down, among the s bands, which pull its lower mark down to −10.4 eV, and can pull its centre too, which comes out at −3.90 eV, so neither is given as a value.", "Part of In 5p lies far down, among the s bands, which pull its lower mark down to −13.2 eV, and can pull its centre too, which comes out at −5.90 eV, so neither is given as a value.", "Part of Al 3p lies far down, among the s bands, which pull its lower mark down to −13.1 eV, and can pull its centre too, which comes out at −6.01 eV, so neither is given as a value.", "The remaining notes are on the crystal's structure and ground state.", "Spin–orbit coupling narrows the gap in r²SCAN+rVV10 little, if at all. In our tests on such compounds of Pb, Bi or Po, that gap was typically 20 to 30% narrower than HSE06's, which may itself be too wide."]}, "run_times": {"this_property": ["Our DFT code, r²SCAN+rVV10 single point with density of states (20 atoms, 36 k-points, 441-point k-mesh for the density of states): 67 s on 16 vCPUs (AMD EPYC)."]}}